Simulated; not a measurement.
{"formula": "RbGdMnS3", "space_group": "Cmcm", "property": "Bader charges", "method": {"name": "r²SCAN+rVV10, with Bader's analysis of the density", "program": "our DFT code", "known_error": "In our tests on over 100 crystals, our DFT code's and VASP's mean charges of an element differed by 0.01 e in the median, and by about 0.3 e at most, in perchlorates, where our DFT code's match a calculation with all the electrons."}, "notes": ["A Bader charge is not an oxidation state: in a salt it's usually smaller, and in an alloy it also counts how the atoms share the space.", "Our own script averages the atoms' charges, and gives any maximum of the density on a bond between two like atoms of a non-metal or metalloid to those atoms.", "The remaining notes are on the crystal's structure and ground state.", "Without a U, the gap in r²SCAN+rVV10 of a compound with moments on an open d shell can be several times too narrow.", "r²SCAN+rVV10 can choose the wrong magnetic order, or give one to a crystal that really has none."], "structure": {"cell": {"a": 4.051, "b": 14.451, "c": 10.717}, "sites": [["Rb", "4c", 0, 0.2607, 0.25], ["Gd", "4a", 0, 0, 0], ["Mn", "4c", 0, 0.5392, 0.25], ["S", "4c", 0, 0.9458, 0.25], ["S", "8f", 0, 0.3774, 0.5621]], "relaxed_in": "r²SCAN+rVV10", "starting_structure": "a calculated one from the Open Quantum Materials Database"}, "values": {"mean_charges_e": {"Rb": 0.83, "Gd": 1.91, "Mn": 1.12, "S": -1.29}, "mean_basin_volumes_Å3": {"Rb": 28.0, "Gd": 16.5, "Mn": 13.1, "S": 33.1}}, "ground_state": {"method": "r²SCAN+rVV10", "program": "our DFT code", "energy_above_hull_meV_per_atom": 12, "magnetic_order": "antiferromagnetic"}, "run_times": {"this_property": ["Our DFT code, r²SCAN+rVV10 single point with Bader charges (24 atoms, 72 k-points, spin-polarised): 1.9 min on 16 vCPUs (Intel Xeon)."]}}